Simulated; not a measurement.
{"formula": "Rb2CuBr4", "space_group": "P4/mmm", "property": "magnetic ground state among collinear orders", "method": {"name": "r²SCAN+rVV10", "program": "dft", "known_error": "On insulators without a U in our tests, it told rightly whether a magnet has a net moment or is an antiferromagnet in 124 of 135, missed measured ordered moments by 0.4 μB on average, and gave an order to 9 of 22 that really have none. Its competing phases and elements may have used any of our builds. Put on one zero, their energies agreed within 0.13 meV per atom in nine of ten, but about one magnetic run in fifty ended in another state."}, "notes": ["The moments are spins alone, and a site's is that within a sphere whose radius is about 0.4 of its atom's shortest bond.", "Without a U, the gap in r²SCAN+rVV10 of a compound with moments on an open d shell can be several times too narrow."], "caution": "Some of these results are doubtful; see the notes after them.", "structure": {"cell": {"a": 7.549, "c": 4.425}, "sites": [["Rb", "2e", 0, 0.5, 0.5], ["Cu", "1a", 0, 0, 0], ["Br", "4j", 0.2275, 0.2275, 0]], "relaxed_in": "r²SCAN+rVV10", "starting_structure": "a calculated one, made by putting other elements into a structure from the Materials Project or the Crystallography Open Database and relaxing it with the learned potential PET-OMat"}, "values": {"magnetic_order": "antiferromagnetic", "kind_of_order_is_decided_in_this_method": true, "net_moment_μB_per_formula_unit": 0.0, "site_moments_μB": {"Cu": [0.47, -0.47], "Br": [0.08, -0.08]}, "list_of_orders": [{"order": "the ground state's order (spins opposed in all of the Cu–Cu pairs at 4.41 Å and all at 7.58 Å)", "energy_meV_per_magnetic_atom": -18.4}, {"order": "spins opposed in none of the Cu–Cu pairs at 4.41 Å and all at 7.58 Å", "energy_meV_per_magnetic_atom": -17.9}, {"order": "spins opposed in all of the Cu–Cu pairs at 4.41 Å and half at 7.58 Å", "energy_meV_per_magnetic_atom": -9.8}, {"order": "spins opposed in none of the Cu–Cu pairs at 4.41 Å and half at 7.58 Å", "energy_meV_per_magnetic_atom": -9.3}, {"order": "parallel spins", "energy_meV_per_magnetic_atom": 0}]}, "ground_state": {"method": "r²SCAN+rVV10", "program": "dft", "energy_above_hull_meV_per_atom": 25}, "notes_on_the_results": {"notes": ["By their coarse meshes of k-points, the list's energies can be several meV off.", "Another structure of this formula, one built by analogy in space group Cmce, lies 18 meV per atom below the crystal.", "Spins are opposed in all of the Cu–Cu pairs at 4.42 Å. The spins form alternating (111) layers, 3.4 Å apart.", "This is the lowest state found from seven collinear starts. The list's distances and energies, per Cu, are from rougher runs with fewer k-points, on the structure relaxed from parallel spins. With the two compared states relaxed and with the full k-points, this state lies 19.0 meV per Cu below parallel spins. The list leaves out further states, from −0.5 up."]}}